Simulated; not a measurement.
{"formula": "C13H13N3O6", "space_group": "P-1", "property": "spin–orbit splittings at the band edges", "method": {"name": "r²SCAN with spin–orbit coupling", "program": "dft", "known_error": "In our tests on 11 semiconductors with no atom heavier than tellurium, r²SCAN's split-off energies were typically 5% under the measured ones (in Carrier and Wei, arXiv:cond-mat/0403409), while its gaps are usually too narrow, and its spin splittings have had only one test against measurement (Sakano et al., arXiv:1205.3005)."}, "notes": ["The bands, and so the gap, were made self-consistent with spin–orbit coupling, with no atom moved.", "The crystal has an inversion, which with time reversal keeps every level twofold, so no band's spins are split.", "Coordinates of k are in the reciprocal axes of the conventional cell.", "The remaining notes are on the crystal's structure and ground state.", "In a crystal of molecules, the gap in r²SCAN+rVV10 was typically 35 to 45% narrower than by G₀W₀ in our tests."], "values": {"r²SCAN_gap_without_the_coupling_eV": 2.68, "r²SCAN_gap_with_the_coupling_eV": 2.68, "valence_top_at": "near k = (0.38, −0.21, 0.17)", "conduction_bottom_at": "zone-boundary point k = (0, 0.5, −0.5)", "valence_spin_splitting_meV": 0, "valence_spin_splitting_coefficient_α_eV_Å": 0, "conduction_spin_splitting_meV": 0, "conduction_spin_splitting_coefficient_α_eV_Å": 0}, "structure": {"cell": {"a": 8.414, "b": 8.625, "c": 10.284, "alpha": 113.36, "beta": 110.14, "gamma": 91.18}, "sites": [["C", "2i", 0.0068, 0.411, 0.1144], ["C", "2i", 0.0161, 0.7539, 0.57], ["C", "2i", 0.051, 0.4644, 0.7867], ["C", "2i", 0.0884, 0.7542, 0.9679], ["C", "2i", 0.1198, 0.1991, 0.5433], ["C", "2i", 0.2037, 0.4979, 0.7686], ["C", "2i", 0.2315, 0.7992, 0.9448], ["C", "2i", 0.269, 0.3482, 0.6737], ["C", "2i", 0.2883, 0.6702, 0.8488], ["C", "2i", 0.3654, 0.4011, 0.5929], ["C", "2i", 0.3857, 0.2798, 0.7843], ["C", "2i", 0.4222, 0.7842, 0.3623], ["C", "2i", 0.4797, 0.1479, 0.7064], ["H", "2i", 0.0257, 0.6633, 0.2771], ["H", "2i", 0.0396, 0.2896, 0.3664], ["H", "2i", 0.0616, 0.1434, 0.5989], ["H", "2i", 0.0799, 0.6542, 0.5152], ["H", "2i", 0.1145, 0.8676, 0.6534], ["H", "2i", 0.1237, 0.4407, 0.1004], ["H", "2i", 0.1775, 0.0986, 0.4803], ["H", "2i", 0.3005, 0.9304, 1.0037], ["H", "2i", 0.3059, 0.2232, 0.8241], ["H", "2i", 0.3888, 0.0324, 0.6141], ["H", "2i", 0.4302, 0.8946, 0.2153], ["H", "2i", 0.431, 0.6279, 0.4726], ["H", "2i", 0.4793, 0.3872, 0.8843], ["O", "2i", 0.0831, 0.158, 0.8932], ["O", "2i", 0.133, 0.0272, 0.1572], ["O", "2i", 0.2849, 0.8224, 0.3681], ["O", "2i", 0.3199, 0.5035, 0.5385], ["O", "2i", 0.4386, 0.3591, 0.1489], ["O", "2i", 0.4638, 0.8657, 0.8343], ["N", "2i", 0.042, 0.8843, 0.0853], ["N", "2i", 0.4493, 0.729, 0.8427], ["N", "2i", 0.5032, 0.3246, 0.5755]], "relaxed_in": "r²SCAN+rVV10", "starting_structure": "a measured one from the Crystallography Open Database"}, "ground_state": {"method": "r²SCAN+rVV10", "program": "dft", "energy_above_hull_meV_per_atom": 383, "magnetic_order": "none"}, "notes_on_the_results": {"notes": ["Without the coupling, neither edge is a threefold level that lies clear of the other bands, so no split-off energy is given.", "The remaining notes are on the crystal's structure and ground state.", "Its volume ends 7% smaller than in the measured structure from which it began. The calculation leaves out thermal and zero-point expansion."]}, "run_times": {"this_property": ["r²SCAN single point, 2 runs (70 atoms): 18 s (80 k-points) and 22 s (3×3×3 k-mesh) on 16 vCPUs.", "r²SCAN single point with band energies, 2 runs (70 atoms, 3×3×3 k-mesh): 21 s (bands at 77 k-points) and 30 s (bands at 22 k-points) on 16 vCPUs.", "r²SCAN+SOC single point with band energies (70 atoms, 3×3×3 k-mesh, with a search for the band edges over many further k-points): 62 s on 16 vCPUs (Intel Xeon).", "Together these used 41 vCPU-minutes."]}}